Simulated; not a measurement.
{"formula": "SrCuSeF", "space_group": "P4/nmm", "property": "elastic stiffness", "method": {"name": "r²SCAN, from the stresses under strains of about 1% with the atoms relaxed, at 0 K", "program": "dft", "known_error": "In our tests of r²SCAN on semiconductors and insulators without moments, the bulk modulus was typically 6% from the measured one (167 crystals), and the shear modulus 4%, mostly too high (57)."}, "notes": ["The constants are the independent ones, in Voigt's notation, with x along a and y in the plane of a and b.", "The first three moduli are a polycrystal's, as Hill's means of Reuss's and Voigt's bounds, and they give the sound speeds and the Debye temperature. The hydrostatic bulk modulus is a single crystal's, in the limit of zero pressure. The minimum conductivity is Cahill's estimate of what vibrations alone would carry in the same solid fully disordered, at high temperature, and isn't the crystal's.", "An elastically stable crystal can still have unstable vibrations.", "The remaining notes are on the crystal's structure and ground state.", "r²SCAN puts Cu's and Ag's filled d levels too high, so such a compound's gap is typically 0.6 to 1.1 eV too narrow, and can close."], "structure": {"origin_choice": 2, "cell": {"a": 4.05, "c": 8.846}, "sites": [["Sr", "2c", 0.25, 0.25, 0.3392], ["Cu", "2a", 0.75, 0.25, 0], ["Se", "2c", 0.25, 0.25, 0.8318], ["F", "2b", 0.75, 0.25, 0.5]], "relaxed_in": "r²SCAN", "starting_structure": "a calculated one from the Materials Project"}, "values": {"bulk_modulus_GPa": 66.4, "shear_modulus_GPa": 28.5, "young_modulus_GPa": 74.9, "poisson_ratio": 0.31, "elastically_stable": true, "elastic_constants_GPa": {"C11": 131, "C12": 29.4, "C13": 49.1, "C33": 85.6, "C44": 26.4, "C66": 23.1}, "density_g_per_cm3": 5.7, "hydrostatic_bulk_modulus_GPa": 65.9, "bulk_modulus_bounds_GPa": [65.9, 67.0], "shear_modulus_bounds_GPa": [27.2, 29.8], "universal_anisotropy_index": 0.5, "bulk_over_shear_modulus": 2.33, "young_moduli_along_x_y_z_GPa": [103, 103, 55.5], "linear_compressibilities_along_x_y_z_per_TPa": [4.1, 4.1, 6.98], "longitudinal_sound_speed_km_per_s": 4.28, "transverse_sound_speed_km_per_s": 2.24, "mean_sound_speed_km_per_s": 2.5, "debye_temperature_K": 284, "minimum_lattice_thermal_conductivity_W_per_m_K": 0.71}, "ground_state": {"method": "r²SCAN", "program": "dft", "energy_above_hull_meV_per_atom": 0, "magnetic_order": "none"}, "run_times": {"this_property": ["r²SCAN relaxation in a fixed cell for the elastic constants, 2 runs (8 atoms, 128 k-points, 5 steps): 12 to 13 s each on 16 vCPUs (AMD EPYC).", "r²SCAN relaxation in a fixed cell for the elastic constants, 3 runs (8 atoms, 128 k-points): from 10 s (1 step) to 22 s (3 steps) on 4 vCPUs (AMD EPYC), summing to 54 s.", "Together these used 10 vCPU-minutes."]}}